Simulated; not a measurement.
{"formula": "NiCoP4O12", "space_group": "C2/c", "property": "relaxed structure and formation energy", "method": {"name": "r²SCAN+U (U = 2.4 eV on Ni and 2.3 eV on Co)", "program": "dft", "known_error": "On oxides and halides with a U in our tests, it missed measured formation enthalpies by 0.03 eV per atom and volumes by 1% on average. Its competing phases and elements may have used any of our builds. Put on one zero, their energies agreed within 0.13 meV per atom in nine of ten, but about one magnetic run in fifty ended in another state."}, "notes": ["A learned potential took the relaxation's first steps, and DFT finished it. No distortion of lower symmetry was looked for, except any that an order of spins or orbitals brings, so the crystal may be unstable against one.", "The hull is built from a list of measured and predicted phases of these elements, in the same method. Most of those were relaxed by a learned potential and then loosely by DFT, which in a few left the potential's cell as it was.", "The energies of the metals with a U, and of O₂, F₂ and Cl₂, each have a shift that is fitted to measured formation enthalpies.", "A label such as P1 counts that element's sites, in the structure's order.", "The formation energy is relative to Ni's fitted energy, Co's fitted energy, black P (measured enthalpies usually start from red P or else from white P, which lies higher) and O₂'s fitted energy.", "Our list of phases has no other structure of this formula, so none was compared.", "Its gap is called direct or indirect in the zone of the magnetic cell, which is twice as large as the crystal's primitive cell and folds its bands.", "In our tests on oxides, the gap in r²SCAN with a U missed measured ones by 0.5 eV on average, and was about as often too wide as too narrow.", "r²SCAN+U can choose the wrong magnetic order, or give one to a crystal that really has none."], "caution": "Some of these results are doubtful; see the notes after them.", "structure": {"cell": {"a": 11.72, "b": 8.29, "c": 9.875, "beta": 118.26}, "sites": [["Ni", "4c", 0.25, 0.25, 0], ["Co", "4e", 0, 0.5549, 0.25], ["P", "8f", 0.0092, 0.2365, 0.4761], ["P", "8f", 0.1962, 0.0074, 0.697], ["O", "8f", 0.0346, 0.3802, 0.4079], ["O", "8f", 0.0503, 0.2547, 0.9181], ["O", "8f", 0.0766, 0.1105, 0.1561], ["O", "8f", 0.1424, 0.1409, 0.5646], ["O", "8f", 0.2025, 0.4162, 0.8249], ["O", "8f", 0.2343, 0.0773, 0.8491]], "relaxed_in": "r²SCAN+U (U = 2.4 eV on Ni and 2.3 eV on Co)", "before_relaxation": {"source": "a calculated one from the Alexandria database", "space_group": "C2/c", "cell": {"a": 11.893, "b": 8.362, "c": 10.016, "beta": 118.55}, "sites": [["Ni", "4c", 0.25, 0.25, 0], ["Co", "4e", 0, 0.5545, 0.25], ["P", "8f", 0.0078, 0.2376, 0.476], ["P", "8f", 0.1958, 0.0092, 0.6961], ["O", "8f", 0.0308, 0.3793, 0.4044], ["O", "8f", 0.0507, 0.2582, 0.9185], ["O", "8f", 0.0766, 0.1089, 0.1535], ["O", "8f", 0.1418, 0.1446, 0.5655], ["O", "8f", 0.2035, 0.4189, 0.8264], ["O", "8f", 0.2331, 0.0773, 0.8479]]}}, "values": {"formation_energy_eV_per_atom": -2.224, "energy_above_hull_meV_per_atom": 0, "band_gap_eV": 3.92, "gap_is_direct": true, "least_direct_gap_eV": 3.92, "density_g_per_cm3": 3.41, "volume_Å3_per_atom": 11.74, "magnetic_order": "antiferromagnetic", "kind_of_order_is_decided_in_this_method": true, "net_moment_μB_per_formula_unit": 0.0, "dimensions_of_bonding": 3, "is_polar": false, "nearest_neighbours_Å": {"P–O": 1.47, "Ni–O": 2.01, "Co–O": 2.02}, "neighbours": {"Ni": "6 O (2 at 2.01, 2 at 2.07 and 2 at 2.08 Å) [NiO₆ octahedron, angles 82 to 98°]", "Co": "6 O (2 at 2.02, 2 at 2.14 and 2 at 2.16 Å) [CoO₆ octahedron, angles 78 to 98°]", "P1 and P2": "4 O at 1.47 to 1.60 Å", "O1": "1 P at 1.47 Å and 1 Co at 2.02 Å (P–O–Co 158°)", "O2 and O5": "1 P at 1.51 Å, 1 Ni at 2.07 to 2.08 Å and 1 Co at 2.14 to 2.16 Å", "O3 and O4": "2 P at 1.59 to 1.60 Å (134 to 138° apart)", "O6": "1 P at 1.47 Å and 1 Ni at 2.01 Å (P–O–Ni 156°)"}, "shortest_distances_of_other_pairs_Å": {"Ni–Co": 3.23}, "lowest_mixture_of_other_formulas": [{"formula": "CoP2O6", "space_group": "C2/c", "share_of_atoms": 0.5, "formation_energy_eV_per_atom": -2.231, "structure_is_from": "the Materials Project"}, {"formula": "NiP2O6", "space_group": "C2/c", "share_of_atoms": 0.5, "formation_energy_eV_per_atom": -2.218, "structure_is_from": "our own calculations"}], "energy_above_that_mixture_meV_per_atom": 0}, "measured": ["Measured: volume 11.67 Å³/atom (diffraction)."], "notes_on_the_results": {"notes": ["Through its 6 O, Ni shares edges with 2 Co, and corners with 6 P. Through its 6 O, Co shares edges with 2 Ni, and corners with 6 P. Through its 4 O, P1 shares corners with 1 Ni, 2 Co and 2 P (P–O–P 134 to 138°). Through its 4 O, P2 shares corners with 2 Ni, 1 Co and 2 P (P–O–P 134 to 138°).", "The relaxed crystal is itself among the listed phases, one from the Materials Project, and the Materials Project or the COD lists a sample in its space group.", "Occupations of the d shells' natural orbitals, out of 1 for each spin, with U = 2.3 eV on Co and 2.4 eV on Ni: Ni, majority 1.00 × 4, 0.99 and minority 1.00 × 3, 0.11 × 2; Co, majority 1.00 × 3, 0.99 × 2 and minority 1.00 × 2, 0.09, 0.08, 0.03.", "The electrons with a U may settle in several states, and this is the lowest that a search found in this cell."]}, "run_times": {"relaxation_and_ground_state": ["The learned potential PET-OMat, first guess at the structure, which DFT may not use (36 atoms): 15 s on 4 vCPUs (AMD EPYC).", "r²SCAN+U single point, 19 runs (spin-polarised): from 14 s (72 atoms, 8 k-points, light settings) to 76 s (36 atoms, 120 k-points) on 16 vCPUs (AMD EPYC), summing to 9.5 min.", "r²SCAN+U single point (36 atoms, 30 k-points, light settings): 20 s on 4 vCPUs (AMD EPYC).", "r²SCAN+U search for the lowest filling of the orbitals (36 atoms, 9 k-points, spin-polarised, light settings): 8.3 min on 4 vCPUs (AMD EPYC).", "r²SCAN+U search for the lowest filling of the orbitals (72 atoms, 6 k-points, spin-polarised, light settings): 48 s on 16 vCPUs (AMD EPYC).", "r²SCAN+U relaxation (36 atoms, 30 k-points, spin-polarised, 6 steps): 34 s on 16 vCPUs (AMD EPYC).", "r²SCAN+U single point with band energies, 2 runs (72 atoms, 60 k-points, bands at 61 k-points, spin-polarised): 2.5 to 3.5 min each on 16 vCPUs (AMD EPYC).", "Together these used 5.1 vCPU-hours."]}}